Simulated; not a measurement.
{"formula": "ScFeGa5", "space_group": "P4/mmm", "property": "orbital make-up of the electronic states", "method": {"name": "r²SCAN, with Löwdin's projections of the states", "program": "our DFT code", "known_error": "In our tests on 61 crystals, our DFT code and VASP agreed within 0.05 eV on a centre and 1 point on a share nine times in ten, but another choice of orbitals often changes a share by 10 to 60% of itself, and typically moves a centre by 0.1 eV, or by 0.3 for an early metal's d and 0.7 for a metal's p."}, "notes": ["Our DFT code projects the states on free atoms' orbitals, made orthogonal by Löwdin's method, and our own script averages over energy, so counts and shares are approximate.", "A shell's centre is the mean energy of the middle 80% of its filled states, over all its element's atoms, and its marks are the means around their 10% and 90% points. Its count includes its share of the bonds, so a formally empty shell has one too.", "Energies are from the Fermi level, and states are counted down to −12 eV, or −17 for Sc 3d, Ga 4s and Ga 4p. A shell may have gaps between its marks, so its centre is a mean and needn't be a level. Weight in a distant band can pull a mark far out, and the centre too.", "Densities of states are of both spins, and are converged to about 5%, except beside narrow peaks and in dips. Those at the Fermi level are averaged over about 0.1 eV, so beside a steep edge they take in its tail.", "The rest of the states lies in shells that aren't named, such as most elements' outer s, or in no orbital, as between the atoms. Most metals' empty p shells aren't projected on, so their neighbours' counts and shares take in part of that weight.", "The d shell of Sc is wide enough to take in part of the neighbours' states, so its weight in the filled states and at the Fermi level can be too high.", "The remaining notes are on the crystal's structure and ground state.", "r²SCAN can give a metal moments that are too large, or that the real one lacks, and can choose the wrong order."], "values": {"filled_shells": {"Sc 3d": {"electrons_per_atom": 2.1, "centre_eV": -2.35, "lower_mark_eV": -6.4, "upper_mark_eV": -0.5}, "Fe 3d": {"electrons_per_atom": 6.9, "centre_eV": -2.36, "lower_mark_eV": -4.1, "upper_mark_eV": -0.7}, "Ga 4s": {"electrons_per_atom": 1.1, "centre_eV": -6.71, "lower_mark_eV": -10.1, "upper_mark_eV": -2.6}, "Ga 4p": {"electrons_per_atom": 2.1, "centre_eV": -3.9, "lower_mark_eV": -8.7, "upper_mark_eV": -1.0}}, "states_at_the_fermi_level_per_eV_per_atom": 0.26, "mean_states_per_eV_per_atom_in_ranges_from_the_fermi_level": {"−1.5 to 0 eV": 0.46, "−0.3 to 0 eV": 0.23, "0 to 0.3 eV": 0.27, "0 to 1.5 eV": 0.44}, "shares_at_the_fermi_level_percent": {"Ga 4p": 40, "Fe 3d": 30, "Sc 3d": 20, "Ga 4s": 7, "the rest": 3}, "states_at_the_fermi_level_per_eV_per_atom_of_its_element": {"Sc 3d": 0.37, "Fe 3d": 0.53, "Ga 4s": 0.024, "Ga 4p": 0.14}}, "structure": {"cell": {"a": 4.131, "c": 6.645}, "sites": [["Sc", "1a", 0, 0, 0], ["Fe", "1b", 0, 0, 0.5], ["Ga", "1c", 0.5, 0.5, 0], ["Ga", "4i", 0, 0.5, 0.302]], "relaxed_in": "r²SCAN", "starting_structure": "a calculated one from the Materials Project"}, "ground_state": {"method": "r²SCAN", "program": "our DFT code", "energy_above_hull_meV_per_atom": 0, "magnetic_order": "antiferromagnetic"}, "notes_on_the_results": {"notes": ["Within 1.5 eV of the Fermi level the density of states, per eV and atom and averaged over about 0.1 eV, is highest (0.78) at −0.95 eV. Within 1.5 eV of the Fermi level it is lowest (0.22) at −0.20 eV."]}, "run_times": {"this_property": ["Our DFT code, r²SCAN single point with density of states (14 atoms, 7×7×7 k-mesh, 12×12×12 k-mesh for the density of states, spin-polarised): 62 s on 16 vCPUs (AMD EPYC)."]}}